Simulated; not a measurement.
{"formula": "Cd4BeSe5", "space_group": "I-4", "property": "lattice thermal conductivity", "of": {"temperature_K": 600}, "method": {"name": "the phonons' Boltzmann equation with three-phonon, four-phonon and isotope scattering, and wave-like tunnelling between branches, on forces from r²SCAN+rVV10", "program": "The DFT code, phono3py 4.13 and FourPhonon 1.3, with our own scripts for the force constants", "known_error": "In our tests near 300 K, some in PBEsol, crystals that were too anharmonic for this method or had imaginary modes came out at 0.3 to 4 times the measured value."}, "notes": ["Cd and Be are ordered here on sites with like surroundings, over which a real sample may mix them at random. The conductivity is the ordered model's. Scattering by disorder is left out, so the disordered alloy's may be several times lower, above all where it mixes unlike masses.", "An element's sites are numbered in the order in which the structure lists them.", "Wavevectors q are in the reciprocal axes of the conventional cell.", "The remaining notes are on the crystal's structure and ground state.", "The gap in r²SCAN+rVV10 is typically 20 to 30% too narrow, by our tests."], "caution": "Some of these results are doubtful; see the notes after them.", "structure": {"cell": {"a": 9.291, "c": 5.929}, "sites": [["Cd", "8g", 0.1036, 0.2903, 0.4995], ["Be", "2a", 0, 0, 0], ["Se", "2c", 0, 0.5, 0.25], ["Se", "8g", 0.085, 0.8198, 0.7844]], "relaxed_in": "r²SCAN+rVV10", "starting_structure": "a calculated one, made by putting other elements into a structure from the Materials Project or the Crystallography Open Database and relaxing it with the learned potential PET-OMat"}, "values": {"conductivity_W_per_m_K": null}, "ground_state": {"method": "r²SCAN+rVV10", "program": "dft", "energy_above_hull_meV_per_atom": 15, "magnetic_order": "none"}, "notes_on_the_results": {"notes": ["The conductivity isn't settled, since in displacements as large as thermal motion's at 600 K the cubic forces are 32.3% of the harmonic ones, and we trust force constants of the lattice at rest only up to 30%. Its phonons' widths are on average 3.8% of their frequencies. The fitted force constants give no imaginary phonon.", "The solution itself came to 1.72 W/(m K), as a mean over directions. That and the figures below may be far off, and count as no values. In our tests, crystals that were too anharmonic mostly came out at 0.4 to 0.9 times their measured conductivities, but CuI at 4 times. The force constants were fitted to the forces in 142 randomly displaced supercells, with Born charges found by perturbation theory with r²SCAN.", "By direction, the solution came to 1.84 W/(m K) in the plane of a and b, and 1.48 along c.", "The heat capacity is 1.59 MJ/(m³ K). In displacements as large as classical thermal motion's, the cubic forces are 32% of the harmonic ones. The strongest bonds set that figure, which says little of a loosely held atom. Over all the modes, most of which carry little heat, the phonons' widths are on average 3.8% of their frequencies, and would be 2.0% without four-phonon scattering. Four-phonon collisions make 28% of the scattering of those that carry the heat.", "Half of the heat is carried by phonons below 23 cm⁻¹, and nine tenths below 52, in a spectrum that reaches 462 and whose widest gap runs from 211 to 439. Half is carried by free paths of over 71 nm, in modes that hold 0.32% of the heat capacity. Half is carried by phonons that are faster than 2.0 km/s, and half by those that live longer than 30 ps. These medians follow whichever modes still carry the heat, so more scattering can raise them.", "By frequency, in steps of 10 cm⁻¹ from zero, the shares of the heat are 5, 37, 25, 18, 4, 2, 2, 1 and 1%, with 5% above 90. By branch, counted from the lowest at each wavevector, the first 6 carry 32, 31, 24, 1, 1 and 1%, and the other 24 together 10%.", "These are the 8 modes with the largest shares of the heat on this mesh of 882 wavevectors, each with its number of equivalent wavevectors, its frequency, speed and lifetime, and their joint share: branch 3 at q = (1/7, 0, 0), ×4, 19 cm⁻¹, 3.8 km/s, 82 ps, 9.1%; branch 1 at q = (1/7, 0, 0), ×4, 10 cm⁻¹, 2.4 km/s, 120 ps, 5.2%; branch 2 at q = (1/7, 0, 1/9), ×8, 17 cm⁻¹, 2.6 km/s, 47 ps, 4.8%; branch 3 at q = (1/7, 0, 1/9), ×8, 32 cm⁻¹, 3.8 km/s, 20 ps, 4.5%; branch 2 at q = (1/7, 1/7, 1/9), ×8, 19 cm⁻¹, 2.4 km/s, 50 ps, 3.9%; branch 2 at q = (1/7, 0, 0), ×4, 11 cm⁻¹, 2.3 km/s, 89 ps, 3.6%; branch 3 at q = (0, 0, 1/9), ×2, 23 cm⁻¹, 3.7 km/s, 43 ps, 2.9%; branch 3 at q = (1/7, 1/7, 0), ×4, 28 cm⁻¹, 3.7 km/s, 31 ps, 2.9%. The modes nearest Γ also stand for the longer waves that the mesh misses, so their shares, and those of the lowest frequencies, depend on the mesh. The four-phonon rates are sampled at random, so the lifetime and share of a mode that is scattered mostly that way can be far off.", "It would be 53% higher without four-phonon scattering, the same with one isotope of each element, and the same by relaxation times, which treat every collision as resisting the flow. Tunnelling between modes gives 9% of it, or 0.15 W/(m K), which is left out of the shares of the heat above. Our own correction for the longest sound waves, which phono3py's mesh samples poorly, gives 17% of the conductivity. In grains of 100 nm, whose walls scatter every phonon, it is 1.04 W/(m K), or 60% as much. Of the heat in those grains, tunnelling aside, half is carried below 29 cm⁻¹ and nine tenths below 79, and the lowest three branches carry 78%. With the bulk crystal's tunnelling, the conductivity within such a grain is 1.08 W/(m K) along a, 1.08 along b and 0.96 along c. Tunnelling isn't calculated again for the mean values without four-phonon scattering, with one isotope of each element and in grains, but is held at 0.15 W/(m K).", "By the fitted force constants, the lowest optical mode at Γ is 51 cm⁻¹, moving the atoms mostly perpendicular to c, with 72% of its kinetic energy on Cd and 28% on Se (28% on Se2); and the lowest mode of the waves that double the cell, at q = (1/2, 0, 1/2), is 35 cm⁻¹, with 64% of its kinetic energy on Cd and 36% on Se (23% on Se2 and 12% on Se1). Under 40 cm⁻¹ the fit can be off by tens of cm⁻¹, and can hide a weak instability.", "A separate calculation of its harmonic spectrum, by frozen waves, found no imaginary mode at its own wavevectors."]}, "run_times": {"this_property": ["Drawing of randomly displaced supercells: 1 s on 4 vCPUs (Intel Xeon).", "r²SCAN+rVV10 single point, 146 runs: from 9 s (30 atoms, 2×2×2 k-mesh) to 51 s (50 atoms, 18 k-points) on 16 vCPUs (AMD EPYC), summing to 46 min.", "r²SCAN DFPT permittivity and Born charges with their ground state (10 atoms, 96 k-points, 8×8×8 k-mesh for the density and further k-points of its own for the field's response): 92 s on 16 vCPUs (AMD EPYC).", "phono3py and FourPhonon, phonon Boltzmann transport with three-phonon scattering and randomly sampled four-phonon processes, after a fit of force constants to given forces (10 atoms, 882 three-phonon q-points): 3.0 min on 16 vCPUs (Intel Xeon).", "Together these used 13 vCPU-hours."]}}